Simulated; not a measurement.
{"formula": "Cs3CoBr5", "space_group": "I4/mcm", "property": "lattice thermal conductivity", "of": {"temperature_K": 300}, "method": {"name": "the phonons' Boltzmann equation with three-phonon, four-phonon and isotope scattering but none by spins, and wave-like tunnelling between branches, on forces from r²SCAN+U+rVV10", "program": "The DFT code, phono3py 4.13 and FourPhonon 1.3, with our own scripts for the force constants", "known_error": "In our tests near 300 K, some in PBEsol, crystals that were too anharmonic for this method or had imaginary modes came out at 0.3 to 4 times the measured value."}, "notes": ["The forces are those of the ferromagnetic state that was calculated, at 0 K. Heat that the spins carry is left out, and so is their scattering of phonons. That scattering would lower the lattice's part, above all where the spins are disordered. In our test at 300 K, MnF₂, MnO and MnTe, and NiO and Fe₂O₃ with a U, came out at 0.7 to 1.4 times their measured conductivities, but Cr₂O₃ at 3.4 times.", "An element's sites are numbered in the order in which the structure lists them.", "Wavevectors q are in the reciprocal axes of the conventional cell.", "The remaining notes are on the crystal's structure and ground state.", "In our tests on five chlorides and bromides, the gap in r²SCAN with a U was up to 1.5 eV too narrow.", "r²SCAN+U+rVV10 can choose the wrong magnetic order, or give one to a crystal that really has none."], "caution": "Some of these results are doubtful; see the notes after them.", "values": {"conductivity_W_per_m_K": null}, "structure": {"cell": {"a": 9.471, "c": 15.133}, "sites": [["Cs", "4a", 0, 0, 0.25], ["Cs", "8h", 0.1577, 0.6577, 0], ["Co", "4b", 0, 0.5, 0.25], ["Br", "4c", 0, 0, 0], ["Br", "16l", 0.1453, 0.6453, 0.3437]], "relaxed_in": "r²SCAN+U+rVV10 (U = 2.3 eV on Co)", "starting_structure": "a measured one from the Crystallography Open Database"}, "ground_state": {"method": "r²SCAN+U+rVV10", "program": "dft", "energy_above_hull_meV_per_atom": 0, "magnetic_order": "ferromagnetic", "kind_of_order_is_decided_in_this_method": false}, "notes_on_the_results": {"notes": ["The conductivity isn't settled, since in displacements as large as thermal motion's at 300 K the cubic forces are 30.2% of the harmonic ones, and we trust force constants of the lattice at rest only up to 30%. Its phonons' widths are on average 7.4% of their frequencies. The fitted force constants give no imaginary phonon.", "The solution itself came to 0.33 W/(m K), as a mean over directions. That and the figures below may be far off, and count as no values. In our tests, crystals that were too anharmonic mostly came out at 0.4 to 0.9 times their measured conductivities, but CuI at 4 times. The force constants were fitted to the forces in 66 randomly displaced supercells, with Born charges found by perturbation theory with PBEsol+U, on the crystal as relaxed in that, with a U of 3.32 eV on Co.", "By direction, the solution came to 0.30 W/(m K) in the plane of a and b, and 0.38 along c.", "The heat capacity is 1.08 MJ/(m³ K). In displacements as large as classical thermal motion's, the cubic forces are 30% of the harmonic ones. The strongest bonds set that figure, which says little of a loosely held atom. Over all the modes, most of which carry little heat, the phonons' widths are on average 7.4% of their frequencies, and would be 4.5% without four-phonon scattering. Four-phonon collisions make 21% of the scattering of those that carry the heat.", "Half of the heat is carried by phonons below 22 cm⁻¹, and nine tenths below 61, in a spectrum that reaches 256 and whose widest gap runs from 103 to 179. Half is carried by free paths of over 4.8 nm, in modes that hold 1.3% of the heat capacity. Half is carried by phonons that are faster than 1.3 km/s, and half by those that live longer than 3.2 ps. These medians follow whichever modes still carry the heat, so more scattering can raise them.", "By frequency, in steps of 10 cm⁻¹ from zero, the shares of the heat are 10, 32, 26, 11, 5, 4, 4 and 2%, with 4% above 80. By branch, counted from the lowest at each wavevector, the first 6 carry 22, 23, 21, 5, 4 and 3%, and the other 48 together 23%.", "These are the 8 modes with the largest shares of the heat on this mesh of 490 wavevectors, each with its number of equivalent wavevectors, its frequency, speed and lifetime, and their joint share: branch 3 at q = (1/7, 0, 1/5), ×8, 17 cm⁻¹, 2.5 km/s, 7.1 ps, 3.6%; branch 3 at q = (1/7, 0, 0), ×4, 11 cm⁻¹, 2.2 km/s, 14 ps, 3.4%; branch 2 at q = (1/7, 0, 0), ×4, 9 cm⁻¹, 1.7 km/s, 20 ps, 2.8%; branch 2 at q = (1/7, 0, 1/5), ×8, 10 cm⁻¹, 1.5 km/s, 14 ps, 2.6%; branch 1 at q = (1/7, 0, 0), ×4, 7 cm⁻¹, 1.4 km/s, 22 ps, 2.4%; branch 3 at q = (0, 0, 1/5), ×2, 10 cm⁻¹, 2.3 km/s, 20 ps, 2.2%; branch 3 at q = (1/7, 1/7, 1/5), ×8, 22 cm⁻¹, 2.5 km/s, 4.2 ps, 1.8%; branch 3 at q = (1/7, 1/7, 0), ×4, 17 cm⁻¹, 2.3 km/s, 7.7 ps, 1.7%. The modes nearest Γ also stand for the longer waves that the mesh misses, so their shares, and those of the lowest frequencies, depend on the mesh. The four-phonon rates are sampled at random, so the lifetime and share of a mode that is scattered mostly that way can be far off.", "It would be 24% higher without four-phonon scattering, the same with one isotope of each element, and the same by relaxation times. Tunnelling between modes gives 41% of it, or 0.13 W/(m K), which is left out of the shares of the heat above. Our own correction for the longest sound waves, which phono3py's mesh samples poorly, gives 7% of the conductivity. In grains of 100 nm, whose walls scatter every phonon, it is 0.31 W/(m K), or 94% as much. That includes 0.13 W/(m K) of tunnelling, which was calculated again with the walls' scattering added to the modes' widths. Of the heat in those grains, tunnelling aside, half is carried below 25 cm⁻¹ and nine tenths below 63, and the lowest three branches carry 62%. With tunnelling, the conductivity within such a grain is 0.29 W/(m K) along a, 0.29 along b and 0.36 along c. Tunnelling isn't calculated again for the mean values without four-phonon scattering and with one isotope of each element, but is held at 0.13 W/(m K).", "By the fitted force constants, the lowest optical mode at Γ is 23 cm⁻¹, with 53% of its kinetic energy on Br (53% on Br2), 35% on Cs (35% on Cs2) and 12% on Co; and the lowest mode of the waves that double the cell, at q = (1/2, 1/2, 0), is 19 cm⁻¹, with 57% of its kinetic energy on Br (50% on Br2), 32% on Cs (32% on Cs2) and 11% on Co. Under 40 cm⁻¹ the fit can be off by tens of cm⁻¹, and can hide a weak instability. A mode can be low because its atoms are heavy, so these shares needn't show which atom is held most loosely.", "At 300 K its phonons are strongly damped. Heat then also shifts their frequencies, which is left out, and can change the value by a third or more.", "A separate calculation of its harmonic spectrum, by frozen waves, found no imaginary mode at its own wavevectors.", "The remaining notes are on the crystal's structure and ground state.", "The magnetic order is undecided, since the lowest states are too close to rank with confidence.", "The gap depends on the order: in r²SCAN+U+rVV10 and on the same k-points, another state, with opposed spins and no net moment, has a gap that is 0.08 eV wider."]}, "run_times": {"this_property": ["Drawing of randomly displaced supercells: 1 s on 4 vCPUs (AMD EPYC).", "r²SCAN+U+rVV10 single point, 70 runs (spin-polarised): from 24 s (72 atoms, 1 k-point) to 1.8 min (90 atoms, 4 k-points) on 16 vCPUs (AMD EPYC), summing to 58 min.", "PBEsol+U single point, 4 runs (18 atoms, spin-polarised): from 10 s (2×2×2 k-mesh, light settings) to 14 s (16 k-points) on 4 vCPUs (AMD EPYC), summing to 48 s.", "PBEsol+U search for the lowest filling of the orbitals, 2 runs (18 atoms, 9 k-points, spin-polarised, light settings): 10 to 46 s each on 4 vCPUs (AMD EPYC).", "PBEsol+U relaxation (18 atoms, 16 k-points, spin-polarised, 5 steps): 28 s on 4 vCPUs (AMD EPYC).", "PBEsol+U relaxation (18 atoms, 75 k-points, spin-polarised, 2 steps): 16 s on 16 vCPUs (AMD EPYC).", "PBEsol+U single point with band energies, 3 runs (18 atoms, 75 k-points, spin-polarised): from 18 s (bands at 12 k-points) to 25 s (bands at 33 k-points) on 16 vCPUs (AMD EPYC), summing to 64 s.", "PBEsol+U DFPT permittivity and Born charges with their ground state (18 atoms, 3×3×3 k-mesh, further k-points of its own for the field's response, spin-polarised): 59 s on 16 vCPUs (AMD EPYC).", "phono3py and FourPhonon, phonon Boltzmann transport with three-phonon scattering and randomly sampled four-phonon processes, after a fit of force constants to given forces (18 atoms, 490 three-phonon q-points): 3.4 min on 16 vCPUs (AMD EPYC).", "Together these used 17 vCPU-hours."]}}